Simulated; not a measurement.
{"formula": "MgCu6Zn6", "space_group": "Immm", "property": "relaxed structure and formation energy", "method": {"name": "r²SCAN", "program": "dft", "known_error": "On alloys and other crystals with few anions or none in our tests, it missed measured formation enthalpies by 0.05 eV per atom and volumes by 1.5% on average. Its competing phases and elements may have used any of our builds. Put on one zero, their energies agreed within 0.13 meV per atom in nine of ten, but about one magnetic run in fifty ended in another state."}, "notes": ["A learned potential took the relaxation's first steps, and DFT finished it. No distortion of lower symmetry was looked for, except any that an order of spins or orbitals brings, so the crystal may be unstable against one.", "The hull is built from a list of measured and predicted phases of these elements, in the same method. Most of those were relaxed by a learned potential and then loosely by DFT, which in a few left the potential's cell as it was.", "In our tests the cohesive energies of 22 transition metals missed by 0.4 eV per atom on average, and a compound carries its elements' errors in proportion.", "The states at the Fermi level are averaged over about 0.1 eV.", "A label such as Cu1 counts that element's sites, in the structure's order.", "The formation energy is relative to hcp Mg, fcc Cu and hcp Zn.", "Our list of phases has no other structure of this formula, so none was compared."], "values": {"formation_energy_eV_per_atom": -0.105, "energy_above_hull_meV_per_atom": 28, "cohesive_energy_eV_per_atom": 2.71, "band_gap_eV": 0.0, "states_at_fermi_level_per_eV_per_atom": 0.27, "unenhanced_sommerfeld_coefficient_mJ_per_K2_per_mol_of_atoms": 0.64, "density_g_per_cm3": 7.55, "volume_Å3_per_atom": 13.49, "magnetic_order": "none", "dimensions_of_bonding": 3, "is_polar": false, "nearest_neighbours_Å": {"Cu–Cu": 2.46, "Cu–Zn": 2.47, "Mg–Zn": 2.86}, "neighbours": {"Mg": "8 Zn (2 at 2.86 and 6 at 2.96 Å) and 12 Cu (4 at 3.11 and 8 at 3.23 Å)", "Cu1": "4 Cu at 2.47 Å, 6 Zn (2 at 2.53, 2 at 2.62 and 2 at 2.64 Å) and 2 Mg at 3.11 Å [distorted icosahedron]", "Cu2": "4 Cu (2 at 2.46 and 2 at 2.47 Å), 6 Zn (2 at 2.47, 2 at 2.56 and 2 at 2.58 Å) and 2 Mg at 3.23 Å [distorted icosahedron]", "Zn1": "6 Cu (4 at 2.58 and 2 at 2.64 Å), 7 Zn (1 at 2.65, 2 at 2.92 and 4 at 3.08 Å) and 1 Mg at 2.86 Å", "Zn2": "6 Cu (4 at 2.56 and 2 at 2.62 Å), 7 Zn (1 at 2.60, 2 at 2.78 and 4 at 3.08 Å) and 1 Mg at 2.96 Å", "Zn3": "6 Cu (4 at 2.47 and 2 at 2.53 Å), 4 Zn (2 at 2.78 and 2 at 2.92 Å) and 2 Mg at 2.96 Å"}, "lowest_mixture_of_other_formulas": [{"formula": "Cu5Zn8", "space_group": "I-43m", "share_of_atoms": 0.526, "formation_energy_eV_per_atom": -0.126, "structure_is_from": "the Materials Project"}, {"formula": "Cu3Zn", "space_group": "Pm-3m", "share_of_atoms": 0.243, "formation_energy_eV_per_atom": -0.076, "structure_is_by_analogy": true}, {"formula": "MgCuZn", "space_group": "Imma", "share_of_atoms": 0.231, "formation_energy_eV_per_atom": -0.208, "structure_is_from": "the Materials Project"}], "energy_above_that_mixture_meV_per_atom": 28}, "structure": {"cell": {"a": 4.919, "b": 8.368, "c": 8.523}, "sites": [["Mg", "2a", 0, 0, 0], ["Cu", "4h", 0, 0.2717, 0.5], ["Cu", "8k", 0.25, 0.25, 0.25], ["Zn", "4g", 0, 0.3414, 0], ["Zn", "4i", 0, 0, 0.3473], ["Zn", "4j", 0.5, 0, 0.1943]], "relaxed_in": "r²SCAN", "before_relaxation": {"source": "a calculated one from the Alexandria database", "space_group": "Immm", "cell": {"a": 4.964, "b": 8.518, "c": 8.665}, "sites": [["Mg", "2a", 0, 0, 0], ["Cu", "4h", 0, 0.2711, 0.5], ["Cu", "8k", 0.25, 0.25, 0.25], ["Zn", "4g", 0, 0.3403, 0], ["Zn", "4i", 0, 0, 0.3458], ["Zn", "4j", 0.5, 0, 0.1919]]}}, "notes_on_the_results": {"notes": ["The relaxed crystal is itself among the listed phases, one from Alexandria.", "No lower state came from starting with parallel spins."]}, "run_times": {"relaxation_and_ground_state": ["The learned potential PET-MAD, first guess at the structure, which DFT may not use (13 atoms): 12 s on 4 vCPUs (AMD EPYC).", "r²SCAN single point, 4 runs (13 atoms): from 15 s (48 k-points, spin-polarised) to 25 s (180 k-points, spin-polarised, light settings) on 4 vCPUs (AMD EPYC), summing to 77 s.", "r²SCAN single point (13 atoms, 500 k-points): 11 s on 16 vCPUs (AMD EPYC).", "r²SCAN relaxation, 2 runs (13 atoms): 12 s (256 k-points, 6 steps) and 19 s (500 k-points, 5 steps) on 16 vCPUs (AMD EPYC).", "r²SCAN single point with band energies (13 atoms, 256 k-points, bands at 228 k-points): 23 s on 16 vCPUs (AMD EPYC).", "Together these used 23 vCPU-minutes."]}}